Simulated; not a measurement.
{"formula": "Y3NiPt8", "space_group": "Cm", "property": "relaxed structure and formation energy", "method": {"name": "r²SCAN", "program": "our DFT code", "known_error": "On magnetic metals in our tests, it missed measured formation enthalpies by 0.08 eV per atom and volumes by 2% on average. Its competing phases and elements may have used any of our builds. Put on one zero, their energies agreed within 0.13 meV per atom in nine of ten, but about one magnetic run in fifty ended in another state."}, "notes": ["A learned potential took the relaxation's first steps, and DFT finished it. No distortion of lower symmetry was looked for, except any that an order of spins or orbitals brings, so the crystal may be unstable against one.", "The values with spin–orbit coupling rest on a further run, with no atom moved and the spins started along c. All the others leave it out. In our tests on six compounds, our DFT code and VASP differed by 0.01 eV per atom on average in the coupling's effect on the formation energy.", "The hull is built from a list of measured and predicted phases of these elements, in the same method. Most of those were relaxed by a learned potential and then loosely by DFT, which in a few left the potential's cell as it was.", "In our tests the cohesive energies of 22 transition metals missed by 0.4 eV per atom on average, and a compound carries its elements' errors in proportion.", "The states at the Fermi level are averaged over about 0.1 eV.", "A label such as Y1 counts that element's sites, in the structure's order.", "The formation energy is relative to hcp Y (ferromagnetic in r²SCAN, unlike the real metal; the moments lower that metal by about 40 meV per Y atom), ferromagnetic fcc Ni and fcc Pt.", "Our list of phases has no other structure of this formula, so none was compared.", "r²SCAN can give a metal moments that are too large, or that the real one lacks, and can choose the wrong order."], "caution": "Some of these results are doubtful; see the notes after them.", "values": {"formation_energy_eV_per_atom": -0.922, "energy_above_hull_meV_per_atom": 86, "cohesive_energy_eV_per_atom": 6.13, "band_gap_eV": 0.0, "states_at_fermi_level_per_eV_per_atom": 0.59, "unenhanced_sommerfeld_coefficient_mJ_per_K2_per_mol_of_atoms": 1.38, "density_g_per_cm3": 14.41, "volume_Å3_per_atom": 18.11, "magnetic_order": "antiferromagnetic", "kind_of_order_is_decided_in_this_method": false, "net_moment_μB_per_formula_unit": 0.0, "formation_energy_with_spin_orbit_eV_per_atom": -0.903, "band_gap_with_spin_orbit_eV": 0.0, "states_at_fermi_level_with_spin_orbit_per_eV_per_atom": 0.62, "dimensions_of_bonding": 3, "is_polar": true, "nearest_neighbours_Å": {"Pt–Pt": 2.65, "Ni–Pt": 2.75, "Y–Ni": 2.82, "Y–Pt": 2.88}, "neighbours": {"Y1": "3 Ni (1 at 2.82 and 2 at 3.30 Å), 12 Pt at 2.88 to 3.37 Å and 1 Y at 3.43 Å", "Y2": "12 Pt at 3.00 to 3.29 Å and 4 Y (1 at 3.37, 1 at 3.43 and 2 at 3.48 Å)", "Y3": "11 Pt at 2.93 to 3.35 Å, 1 Ni at 3.37 Å and 3 Y (1 at 3.37 and 2 at 3.48 Å)", "Ni": "9 Pt (7 at 2.75 to 3.00 and 2 at 3.43 Å) and 4 Y (1 at 2.82, 2 at 3.30 and 1 at 3.37 Å)", "Pt1": "6 Pt at 2.66 to 2.72 Å, 4 Y (1 at 2.88, 2 at 2.93 and 1 at 3.21 Å) and 2 Ni at 3.43 Å [distorted icosahedron]", "Pt2": "6 Pt at 2.65 to 2.73 Å, 2 Ni at 2.85 Å and 3 Y (1 at 2.93 and 2 at 3.22 Å)", "Pt3": "6 Pt (2 at 2.70, 3 at 2.72 and 1 at 2.73 Å), 1 Ni at 2.75 Å and 4 Y (2 at 3.11 and 2 at 3.23 Å)", "Pt4": "6 Pt (2 at 2.67, 3 at 2.69 and 1 at 2.72 Å) and 6 Y at 3.07 to 3.29 Å [icosahedron]", "Pt5": "6 Pt at 2.65 to 2.72 Å, 4 Y at 2.94 to 3.13 Å and 1 Ni at 3.00 Å", "Pt6": "6 Pt at 2.66 to 2.72 Å, 1 Ni at 2.79 Å and 5 Y at 3.00 to 3.37 Å [icosahedron]"}, "lowest_mixture_of_other_formulas": [{"formula": "YPt3", "space_group": "Pm-3m", "share_of_atoms": 0.667, "formation_energy_eV_per_atom": -1.057, "structure_is_from": "the Materials Project"}, {"formula": "YPt2", "space_group": "Cmcm", "share_of_atoms": 0.25, "formation_energy_eV_per_atom": -1.216, "structure_is_from": "our own calculations"}, {"formula": "Ni", "share_of_atoms": 0.083}], "energy_above_that_mixture_meV_per_atom": 86}, "structure": {"cell": {"a": 9.355, "b": 5.323, "c": 9.233, "beta": 109.03}, "sites": [["Y", "2a", 0, 0, 0], ["Y", "2a", 0.1239, 0, 0.3931], ["Y", "2a", 0.5018, 0, 0.5658], ["Ni", "2a", 0.6855, 0, 0.9459], ["Pt", "2a", 0.0473, 0, 0.7075], ["Pt", "2a", 0.2972, 0, 0.9583], ["Pt", "2a", 0.5708, 0, 0.1846], ["Pt", "2a", 0.7977, 0, 0.4577], ["Pt", "4b", 0.2941, 0.2499, 0.7095], ["Pt", "4b", 0.3309, 0.2494, 0.2197]], "relaxed_in": "r²SCAN", "before_relaxation": {"source": "a calculated one from the Alexandria database", "space_group": "R3m", "cell": {"a": 5.402, "c": 26.432}, "sites": [["Y", "3a", 0, 0, 0], ["Y", "3a", 0, 0, 0.1311], ["Y", "3a", 0, 0, 0.5237], ["Ni", "3a", 0, 0, 0.6534], ["Pt", "3a", 0, 0, 0.32], ["Pt", "3a", 0, 0, 0.8207], ["Pt", "9b", 0.1667, 0.8333, 0.4039], ["Pt", "9b", 0.1681, 0.8319, 0.9036]]}}, "notes_on_the_results": {"notes": ["The crystal's relaxation began in space group R3m with 12 atoms in the primitive cell, and didn't keep that symmetry.", "The YPt₂ in the mixture lies 45 meV per atom below a measured form, which is in space group Fd-3m (COD 2310882).", "The magnetic order is undecided, since the lowest states are too close to rank with confidence."]}, "run_times": {"relaxation_and_ground_state": ["The learned potential PET-OMat, first guess at the structure, which DFT may not use (12 atoms): 12 s on 4 vCPUs (AMD EPYC).", "Our DFT code, r²SCAN single point, 4 runs (12 atoms): from 33 s (49 k-points, spin-polarised) to 87 s (256 k-points, spin-polarised, light settings) on 4 vCPUs (Intel Xeon), summing to 3.9 min.", "Our DFT code, r²SCAN single point, 7 runs (spin-polarised): from 48 s (24 atoms, 128 k-points, light settings) to 5.6 min (24 atoms, 250 k-points) on 16 vCPUs (Intel Xeon), summing to 18 min.", "Our DFT code, r²SCAN relaxation, 2 runs (spin-polarised): 39 s (12 atoms, 196 k-points, 5 steps) and 2.9 min (24 atoms, 96 k-points, 8 steps) on 16 vCPUs.", "Our DFT code, r²SCAN single point with band energies (24 atoms, 250 k-points, bands at 144 k-points, spin-polarised): 8.4 min on 16 vCPUs (Intel Xeon).", "Our DFT code, r²SCAN single point with density of states (24 atoms, 48 k-points, 384-point k-mesh for the density of states, spin-polarised): 1.9 min on 16 vCPUs (Intel Xeon).", "Our DFT code, r²SCAN+SOC single point with density of states (24 atoms, 48 k-points, 384-point k-mesh for the density of states): 9.4 min on 16 vCPUs (Intel Xeon).", "Together these used 11 vCPU-hours."]}}